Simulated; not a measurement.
{"formula": "Cu2WO4", "space_group": "P-1", "property": "Seebeck coefficient against doping and temperature", "of": {"carriers": "holes"}, "method": {"name": "Boltzmann equation at a constant relaxation time, on r²SCAN's bands with spin–orbit coupling", "program": "The DFT code and BoltzTraP2 26.3.1"}, "notes": ["BoltzTraP2 interpolated the bands from 120 k-points that symmetry leaves distinct, and misses further points near the edges by about 2 meV.", "Each mass is that of one parabolic band with as many holes and the same conductivity or Seebeck coefficient. Those are of the holes alone, and count the undoped crystal's own among them.", "The values without an axis are for grains of all orientations side by side. In so low a symmetry the axes are the conductivity's principal ones, which are found anew at each doping and temperature.", "While one sign of carrier conducts, the coefficient depends on how the relaxation time changes with energy, and not on its length. The second set of values has scattering in proportion to the density of states, which in doped crystals missed measurements by more, nearly always falling short, and sometimes had the wrong sign.", "Doping only moves the Fermi level in the static crystal's bands, which is crude at 10²¹ per cm³. Phonon drag and polarons are left out, and whether the crystal can be so doped or so heated isn't calculated.", "The remaining notes are on the crystal's structure and ground state.", "r²SCAN binds monovalent Cu in oxides too weakly against divalent Cu and the metal, by about 0.1 eV for each Cu atom in our test against measurement. So it makes Cu₂O unstable against CuO and Cu, though the real one is stable.", "r²SCAN puts Cu's and Ag's filled d levels too high, so such a compound's gap is typically 0.8 to 1.5 eV too narrow, and can close."], "caution": "Some of these results are doubtful; see the notes after them.", "structure": {"cell": {"a": 5.861, "b": 7.89, "c": 8.142, "alpha": 110.19, "beta": 95.1, "gamma": 93}, "sites": [["Cu", "1a", 0, 0, 0], ["Cu", "1b", 0, 0, 0.5], ["Cu", "2i", 0.1283, 0.3617, 0.0481], ["Cu", "2i", 0.143, 0.2423, 0.3368], ["Cu", "2i", 0.2193, 0.7041, 0.4013], ["W", "2i", 0.3475, 0.638, 0.7747], ["W", "2i", 0.4913, 0.072, 0.8201], ["O", "2i", 0.1341, 0.6645, 0.6025], ["O", "2i", 0.1389, 0.5415, 0.8754], ["O", "2i", 0.2493, 0.0652, 0.6696], ["O", "2i", 0.2801, 0.8215, 0.2472], ["O", "2i", 0.2921, 0.9226, 0.9488], ["O", "2i", 0.4196, 0.2871, 0.0086], ["O", "2i", 0.4342, 0.1735, 0.2867], ["O", "2i", 0.489, 0.4536, 0.658]], "relaxed_in": "r²SCAN", "starting_structure": "a calculated one from the Materials Project"}, "values": {"net_doping_per_cm3": [1e+18, 1e+19, 1e+20, 1e+21], "seebeck_coefficient_microvolt_per_K": {"300 K": [724, 526, 328, 130], "600 K": [770, 572, 373, 173], "900 K": [-4, 574, 403, 204]}, "seebeck_coefficient_with_scattering_by_density_of_states_microvolt_per_K": {"300 K": [666, 468, 273, 102], "600 K": [757, 559, 362, 171], "900 K": [-175, 555, 398, 202]}, "seebeck_coefficient_by_axis_microvolt_per_K": {"best conducting": {"300 K": [720, 522, 324, 127], "600 K": [763, 564, 366, 163], "900 K": [-115, 577, 392, 192]}, "second": {"300 K": [727, 529, 332, 135], "600 K": [778, 580, 381, 182], "900 K": [112, 581, 412, 213]}, "third": {"300 K": [732, 534, 334, 128], "600 K": [785, 587, 388, 191], "900 K": [79, 553, 425, 229]}}, "conductivity_over_relaxation_time_1e18_per_ohm_m_s": {"300 K": [0.0029, 0.029, 0.28, 2.3], "600 K": [0.0016, 0.016, 0.16, 1.4], "900 K": [0.0031, 0.012, 0.12, 1.0]}, "conductivity_over_relaxation_time_by_axis_1e18_per_ohm_m_s": {"best conducting": {"300 K": [0.0051, 0.051, 0.5, 4.0], "600 K": [0.0028, 0.028, 0.27, 2.4], "900 K": [0.0044, 0.019, 0.19, 1.7]}, "second": {"300 K": [0.0024, 0.024, 0.24, 2.0], "600 K": [0.0014, 0.014, 0.14, 1.3], "900 K": [0.0029, 0.011, 0.11, 0.98]}, "third": {"300 K": [0.0011, 0.011, 0.11, 0.9], "600 K": [0.00069, 0.0069, 0.068, 0.6], "900 K": [0.0019, 0.0057, 0.053, 0.49]}}, "undoped_seebeck_coefficient_microvolt_per_K": {"600 K": -551, "900 K": -430}, "undoped_seebeck_coefficient_with_scattering_by_density_of_states_microvolt_per_K": {"600 K": -725, "900 K": -536}, "undoped_seebeck_coefficient_by_axis_microvolt_per_K": {"best conducting": {"600 K": -800, "900 K": -612}, "second": {"600 K": -423, "900 K": -252}, "third": {"600 K": -115, "900 K": -134}}, "undoped_conductivity_over_relaxation_time_1e18_per_ohm_m_s": {"600 K": 4.8e-05, "900 K": 0.0036}, "undoped_conductivity_over_relaxation_time_by_axis_1e18_per_ohm_m_s": {"best conducting": {"600 K": 7e-05, "900 K": 0.0059}, "second": {"600 K": 4.6e-05, "900 K": 0.003}, "third": {"600 K": 2.7e-05, "900 K": 0.0019}}, "undoped_carriers_of_each_sign_per_cm3": {"600 K": 7700000000000000.0, "900 K": 7.3e+17}, "fermi_level_below_the_valence_band_top_eV": {"300 K": [-0.17, -0.11, -0.05, 0.02], "600 K": [-0.39, -0.27, -0.15, -0.02], "900 K": [-0.59, -0.44, -0.26, -0.07]}, "conductivity_mass_in_electron_masses": {"300 K": [9.7, 9.7, 10, 12], "600 K": [17, 17, 17, 20], "900 K": [24, 24, 24, 27]}, "seebeck_mass_in_electron_masses": {"300 K": [6.0, 6.0, 5.9, 5.0], "600 K": [4.3, 4.3, 4.2, 3.8], "900 K": [3.6, 3.6, 3.6, 3.3]}, "highest_power_factor_over_relaxation_time_1e10_W_per_m_K2_s": {"300 K": 4.6, "600 K": 4.3, "900 K": 4.4}, "doping_at_that_power_factor_per_cm3": {"300 K": 5e+20, "600 K": 7e+20, "900 K": 1e+21}, "seebeck_coefficient_at_that_power_factor_microvolt_per_K": {"300 K": 190, "600 K": 200, "900 K": 204}, "gap_of_these_bands_eV": 1.24}, "ground_state": {"method": "r²SCAN", "program": "dft", "energy_above_hull_meV_per_atom": 54, "magnetic_order": "none"}, "notes_on_the_results": {"notes": ["The undoped crystal's own electrons and holes change the coefficient by 10 μV/K or more up to 10¹⁹ per cm³ at 900 K, and the second set's often at heavier doping and lower temperature too. Those values, of which some even have their sign reversed, hang on the gap, and on giving electrons and holes the same relaxation time. r²SCAN usually makes a gap too narrow. HSE06 gives these bands a gap of 2.29 eV.", "The holes are so heavy that they may hop rather than move in bands, which the calculation assumes.", "The bands have a gap of 1.24 eV, against a gap of 1.30 eV without spin–orbit coupling.", "Within 0.3 eV of their top, the valence bands have maxima at the zone-boundary point k = (0, 0.5, 0) (one valley), at the zone-boundary point k = (0, 0.5, 0) (one valley, 0.14 eV lower) and at Γ (one valley, 0.25 eV lower). Here k is in the reciprocal axes of the conventional cell. Valleys with a barrier of under 15 meV between them count as one.", "The undoped values hang on the gap, and the coefficient above all on the assumption that electrons and holes have the same relaxation time. At 600 K they hold only for a perfect crystal, since a real one's defects can outnumber so few carriers. At 600 K the coefficient can be tens of μV/K off, since the sums count no state over 18 kT from the Fermi level. At 300 K the gap is too wide for the sums to give them.", "The highest power factor is sought among the dopings of 10¹⁷ to 10²¹ per cm³ that give the coefficient the carriers' own sign, and leave the Fermi level within 0.5 eV of the gap. At 900 K it is still rising at one of those limits.", "The remaining notes are on the crystal's structure and ground state.", "Learned potentials relaxed some other structures of this formula and put them higher, and DFT didn't calculate them, so one may still be lower."], "on_the_method": {"known_error": "In our only tests with gaps over 1 eV in r²SCAN, on three oxides and TiCoSb, whose gaps reach 2.2 eV, it fell short of all 14 measured coefficients, typically by a third."}}, "run_times": {"this_property": ["r²SCAN+SOC single point with band energies, 2 runs (28 atoms, 36 k-points): 1.9 min (bands at 87 k-points) and 2.3 min (bands at 61 k-points) on 16 vCPUs (AMD EPYC).", "BoltzTraP2, band interpolation and Boltzmann transport (28 atoms, 23 bands, 120 irreducible k-points): 7 s on 4 vCPUs (AMD EPYC).", "BoltzTraP2, band interpolation and search for valleys (28 atoms, 23 bands, 120 irreducible k-points): 3 s on 4 vCPUs (AMD EPYC).", "Together these used 67 vCPU-minutes."]}}